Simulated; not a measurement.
{"step": "Al(Me-amd)Cl2* → Al(Me-amd)Cl* + Cl*", "abbreviations": {"Me-amd": "N,N'-dimethylacetamidinate, C4H9N2"}, "face": "Al₃Sc(111)", "about": "Part of a network of reactions for the thermal atomic layer deposition of Al3Sc on itself. The slab was cut from the crystal at rev-vdW-DF2's lattice (a = 4.094 Å), and is 7.3 Å thick, with its lowest 50% of atoms held and Al and Sc outermost. In rev-vdW-DF2 it had the lowest surface energy of 9 endings of 5 low-index faces that aren't polar, each in its smallest cell, at chemical potentials midway between those of the film's equilibria with its two neighbouring solids. In rev-vdW-DF2's tests of this slab with Cl, CO and an adatom, a finer k-mesh than the energies' moved an energy of adsorption by up to 0.03 eV (2.3%), a wider cell (where the site was the same) by 0.04 eV (2.8%), and more held layers by 0.11 eV (7.6%), where the percentages are of those energies' mean size.", "method": "Plane-wave PAW DFT in our DFT code. rev-vdW-DF2 made the structures and vibrations, from starts that learned potentials proposed, and r²SCAN+rVV10, optB88-vdW and RPBE are single points on those structures. optB88-vdW is close kin to rev-vdW-DF2, so their agreement shows little, and RPBE has no dispersion, so it binds large fragments too weakly. A star marks what is adsorbed. Each fragment is alone in its cell on a clean face, where a film that grows is crowded and rough. Energies are electronic, with no zero-point energy unless they say so. The slab is Al48Sc16, with its lowest 32 atoms held, in a cell of 1.16 nm² by 25 Å, with a dipole correction. Its k-mesh is 2×2 shifted for structures and 3×3 shifted for energies, which are extrapolated from a Gaussian smearing of 0.2 eV. Each energy had a search for lower electronic states. rev-vdW-DF2's also tested for a magnet, and the other methods have spin only where it found one. Wavenumbers are with the slab held still, so by the reduced mass the stretch of a bond to one of its atoms is too low, by up to about half where that atom is much the lighter. Reactants and products are each at their lowest found, and apart, from runs that aren't among those timed here. Free molecules and solids were relaxed in rev-vdW-DF2 too, in cells and meshes of their own, and each method has one cutoff for them and the slab. Atoms count as bonded within 1.22 times the sum of their covalent radii plus 0.1 Å, and hollows of different stacking aren't told apart.", "search": "The learned potential PET-MAD began 18 scans and 40 guesses with the bonds half made, and refined the lowest, which it also tried at 24 other places. Another learned potential climbed from 32 copies of the lowest tops. DFT tried 4 of the lowest paths, and a lower one may exist. Moves between sites and conformers are taken to be faster than the step. One calculator jumped between all these structures, which is the likely cause of any warning on its trajectory's energy.", "known_errors": ["Against 15 barriers of small molecules on Ru, Rh, Ir and NiAl, derived from measurements (three are those of functionals that match molecular beams, one of them RPBE), the mean absolute error was 0.41 eV (46% of the mean size) in rev-vdW-DF2, 0.50 (55%) in r²SCAN+rVV10, 0.35 (39%) in optB88-vdW and 0.16 (18%) in RPBE. On average rev-vdW-DF2 put the 7 from the gas 0.56 eV (77%) too low, the 5 splittings on the surface 0.29 eV (31%) too low and the 3 recombinations 0.28 eV (22%) too high. In rev-vdW-DF2, 29 differences between them of over 0.2 eV (0.87 on average) were 58% off, and 86% had the right sign. So rev-vdW-DF2 missed our pass mark (0.2 eV and 25%, with differences under 50% off and 85% right in sign). RPBE met it. Trends between faces are barely tested. No measured case had a halogen, a precursor or a large ligand, or was on Mo or a silicide.", "In all 26 whole reactions that were checked against tabulated enthalpies (of metal halides, carbonyls and RuO₄), all four methods put the way from the gaseous precursor to the film too far uphill, by a mean 1.6 to 1.9 eV a molecule (47% to 57% of the mean size). Their spread doesn't show this error, and how it's shared among the steps is unknown.", "A random 162 steps were searched again on PET-MAD alone, about three times as hard and from another seed. In rev-vdW-DF2 its top was over 0.1 eV lower (about 14% of a typical barrier) in 24, and that much higher in 11. Only 10 of the lower ones were converged saddles that lead to the products, and those were at most 0.5 eV lower.", "As a test of the program alone, VASP made r²SCAN+rVV10 single points on the same structures for 1099 steps of smaller fragments without spin. Its barriers differed from our DFT code's by a mean 0.004 eV (0.6% of their mean size), and by at most 0.03."], "outcome": "The top is a saddle that was converged on DFT's forces, with a negative curvature along its mode. DFT relaxations from its two sides gave the structures before and after it. Those could stop at 0.05 eV/Å, so either may be a shelf and no true minimum. The Al–Cl distance is already 3.03 Å in the minimum before this saddle, which is past what counts as a bond. ", "reaction_energy_eV": {"rev-vdW-DF2": -0.33, "r²SCAN+rVV10": -0.36, "optB88-vdW": -0.26, "RPBE": -0.5, "range": "0.24 eV, 66% of their mean size (0.10 eV without RPBE)", "signs": "agree"}, "in_rev-vdW-DF2": {"apart": {"Al(Me-amd)Cl2*": "Al to 1 Al and 1 Sc; N to 1 Sc; Cl to 1 Sc", "Al(Me-amd)Cl*": "Al to 2 Al and 1 Sc; Cl to 1 Sc", "Cl*": "Cl to 1 Al and 1 Sc"}, "along_the_path": {"before": {"eV_against_the_top_on_the_structures_mesh": -0.07, "parting_Al1–Cl17_Å": 3.03, "bonded": "Al to 2 Al and 1 Sc; N to 1 Sc; Cl to 1 Al and 1 Sc"}, "top": {"eV_against_the_top_on_the_structures_mesh": 0.0, "parting_Al1–Cl17_Å": 3.21, "bonded": "Al to 2 Al and 1 Sc; N to 1 Sc; Cl to 1 Sc"}, "after": {"eV_against_the_top_on_the_structures_mesh": -0.05, "parting_Al1–Cl17_Å": 4.14, "bonded": "Al to 2 Al and 1 Sc; N to 1 Sc; Cl to 1 Sc"}}, "at_the_top": {"bonds_to_the_slab_Å": {"Al1–Al(s)": [2.75, 2.95], "Al1–Sc(s)": [2.97], "N12–Sc(s)": [2.44], "Cl17–Sc(s)": [2.41]}, "own_bonds_Å": {"Al1–N6": 1.96, "C2–N6": 1.45, "Al1–C7": 2.39, "N6–C7": 1.31, "C7–C8": 1.49, "Al1–N12": 1.99, "C7–N12": 1.38, "N12–C13": 1.47, "Al1–Cl18": 2.14}, "bader_charge_e": -0.81, "bader_charges_e": {"Al1": 1.59, "C2": 0.34, "N6": -1.35, "C7": 0.95, "C8": 0.01, "N12": -1.36, "C13": 0.32, "Cl17": -0.71, "Cl18": -0.82}, "work_function_eV": {"clean": 4.43, "with_it": 4.07}, "d_band_centre_of_the_bonded_atoms_when_clean_eV": 1.95, "largest_move_of_a_slab_atom_Å": 0.25, "structure_Å": "Al1 0.00 0.00 2.26; C2 1.97 2.16 3.66; H3 2.40 2.07 4.67; H4 2.74 2.58 2.98; H5 1.13 2.86 3.69; N6 1.49 0.88 3.17; C7 2.23 -0.21 3.11; C8 3.59 -0.36 3.69; H9 4.12 -1.21 3.25; H10 3.53 -0.51 4.78; H11 4.19 0.55 3.51; N12 1.55 -1.23 2.47; C13 1.67 -2.56 3.08; H14 1.50 -2.51 4.17; H15 2.65 -3.02 2.88; H16 0.90 -3.22 2.64; Cl17 -1.33 2.92 2.31; Cl18 -1.56 -0.52 3.63; Sc(s) 1.55 -1.21 0.03; Al(s) -1.40 -1.24 -0.02; Al(s) 0.17 1.28 -0.18; Sc(s) -1.35 3.76 0.05"}}, "notes": ["No barrier was sought between the gas and its adsorbed state.", "In rev-vdW-DF2, r²SCAN+rVV10, optB88-vdW, RPBE the top lies below the reactants or the products, so the barrier is only the rise to the higher of those."], "doubts": ["Some of these results are doubtful; see the notes after them."], "notes_on_the_results": {"doubts": ["Al(Me-amd)Cl2* has a pose 0.14 eV lower in rev-vdW-DF2 that counts as broken, though its Al–Cl distance is only 3.10 Å, so its energy depends on where a bond is taken to end."]}, "run_times": ["a search for a fragment's poses with the learned potential PET-MAD (82 atoms): 1,018 s on 16 vCPUs (AMD EPYC).", "a search for a step's saddles with the learned potential PET-MAD (82 atoms): 824 s on 16 vCPUs (AMD EPYC).", "rev-vdW-DF2 search for a saddle and its ends in our DFT code, with the learned potential PET-MAD choosing the steps, 6 runs (82 atoms): 133 to 423 s each on 16 vCPUs (AMD EPYC).", "rev-vdW-DF2 relaxation of a slab in our DFT code (64 atoms): 17 s on 16 vCPUs (AMD EPYC).", "rev-vdW-DF2 single point on a slab in our DFT code, with a search for lower electronic states, 3 runs (64 to 82 atoms): 14 to 119 s each on 16 vCPUs (AMD EPYC).", "r²SCAN+rVV10 single point on a slab in our DFT code, with a search for lower electronic states, 2 runs (64 to 82 atoms): 59 to 76 s each on 16 vCPUs (AMD EPYC).", "optB88-vdW single point on a slab in our DFT code, with a search for lower electronic states, 2 runs (64 to 82 atoms): 23 to 34 s each on 16 vCPUs (AMD EPYC).", "RPBE single point on a slab in our DFT code, with a search for lower electronic states, 2 runs (64 to 82 atoms): 12 to 34 s each on 16 vCPUs (AMD EPYC).", "searches for saddles and their ends with a learned potential, and not DFT (82 atoms): 22 s on one shared H100.", "rev-vdW-DF2 force constants of an adsorbate by finite differences in our DFT code, 3 runs (82 atoms): 271 to 389 s each on 16 vCPUs (AMD EPYC)."]}